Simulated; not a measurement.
{"formula": "MnInCrS4", "space_group": "Imma", "property": "electric field gradients and quadrupole couplings", "method": {"name": "r²SCAN", "program": "dft", "known_error": "In our tests on 74 crystals, none a known magnet or with a U, 83 quadrupole couplings lay typically 10% from the measured ones, but small ones can be far off, and in four salts with nearly degenerate d orbitals Fe's Mössbauer splittings were mostly 1.6 to 3 times too large."}, "notes": ["The gradients are for atoms at rest. Vzz is the tensor's principal value of largest size. A coupling is the size of eQVzz/h, for the isotope's tabulated quadrupole moment Q (Stone, IAEA, INDC(NDS)-0833, 2021). A site's number counts its element's sites in the structure's order.", "Spin–orbit coupling is left out, which can move the gradients at and beside In. In our tests it moved some heavy elements' by next to nothing, and Bi's in Bi₂Se₃ by over half.", "The gradients are those of the magnetic state, whose order, uneven filling of the orbitals or slight distortion can give a site a gradient or an asymmetry that the structure's symmetry forbids. Where it makes a site's atoms differ, the largest is given. An NQR line leaves out the hyperfine field of that order, which would split it.", "The remaining notes are on the crystal's structure and ground state.", "r²SCAN can choose the wrong magnetic order, or give one to a crystal that really has none."], "caution": "Some of these results are doubtful; see the notes after them.", "structure": {"cell": {"a": 7.292, "b": 7.422, "c": 10.474}, "sites": [["Mn", "4e", 0, 0.25, 0.6264], ["In", "4a", 0, 0, 0], ["Cr", "4c", 0.25, 0.25, 0.25], ["S", "8h", 0, 0.0265, 0.2493], ["S", "8i", 0.2462, 0.25, 0.0189]], "relaxed_in": "r²SCAN", "starting_structure": "a calculated one from the Materials Project"}, "values": {"sites": {"Mn": {"Vzz_1e21_V_per_m2": 1.13, "asymmetry": 0.28, "isotope": "55Mn", "quadrupole_coupling_size_MHz": 9.02, "highest_NQR_line_MHz": 2.66}, "In": {"Vzz_1e21_V_per_m2": 2.68, "asymmetry": 0.59, "Vzz_axis": "at 73° to its shortest bond (to S)", "isotope": "115In", "quadrupole_coupling_size_MHz": 50.0, "highest_NQR_line_MHz": 8.09}, "Cr": {"Vzz_1e21_V_per_m2": -1.05, "asymmetry": 0.57, "isotope": "53Cr", "quadrupole_coupling_size_MHz": 3.81, "highest_NQR_line_MHz": 2.01}, "S1": {"Vzz_1e21_V_per_m2": -1.36, "asymmetry": 0.86, "isotope": "33S", "quadrupole_coupling_size_MHz": 2.27, "highest_NQR_line_MHz": 1.27}, "S2": {"Vzz_1e21_V_per_m2": 0.64, "asymmetry": 0.79, "isotope": "33S", "quadrupole_coupling_size_MHz": 1.08, "highest_NQR_line_MHz": 0.593}}}, "ground_state": {"method": "r²SCAN", "program": "dft", "energy_above_hull_meV_per_atom": 23, "magnetic_order": "antiferromagnetic"}, "notes_on_the_results": {"notes": ["By Löwdin's projections, In's p orbital along the axis of Vzz holds 0.52 electrons, and the two across it 0.53 each on average. These counts move charge from anions to cations, so they compare only between sites with like neighbours, and to about 0.03 electron. In our tests an imbalance of under 0.2 electron followed the gradient poorly.", "Where the asymmetry is near 1, Vzz's sign and axis say little.", "The remaining notes are on the crystal's structure and ground state.", "Without a U, the gap in r²SCAN of a compound with moments on an open d shell can be several times too narrow."]}, "run_times": {"this_property": ["r²SCAN single point with electric field gradients (28 atoms, 72 k-points, spin-polarised): 32 s on 16 vCPUs (AMD EPYC).", "r²SCAN single point (28 atoms, 72 k-points, spin-polarised): 38 s on 16 vCPUs (AMD EPYC).", "Together these used 19 vCPU-minutes."]}}